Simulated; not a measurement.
{"formula": "K2CuBr2Cl2", "space_group": "Fmmm", "property": "Bader charges", "method": {"name": "r²SCAN+U+rVV10 (U = 3 eV on Cu), with Bader's analysis of the density", "program": "our DFT code", "known_error": "In our tests on over 100 crystals, our DFT code's and VASP's mean charges of an element differed by 0.01 e in the median, and by about 0.3 e at most, in perchlorates, where our DFT code's match a calculation with all the electrons."}, "notes": ["A Bader charge is not an oxidation state: in a salt it's usually smaller, and in an alloy it also counts how the atoms share the space.", "Our own script averages the atoms' charges, and gives any maximum of the density on a bond between two like atoms of a non-metal or metalloid to those atoms.", "The remaining notes are on the crystal's structure and ground state.", "A non-collinear magnetic order, of which none was calculated, may be lower.", "In our tests on five chlorides and bromides, the gap in r²SCAN with a U was up to 1.5 eV too narrow.", "r²SCAN+U+rVV10 can choose the wrong magnetic order, or give one to a crystal that really has none."], "values": {"mean_charges_e": {"K": 0.85, "Cu": 0.86, "Br": -0.61, "Cl": -0.67}, "mean_basin_volumes_Å3": {"K": 20.8, "Cu": 16.2, "Br": 40.0, "Cl": 32.1}}, "structure": {"cell": {"a": 8.181, "b": 9.469, "c": 10.754}, "sites": [["K", "8f", 0.25, 0.25, 0.25], ["Cu", "4a", 0, 0, 0], ["Br", "8h", 0, 0.259, 0], ["Cl", "8i", 0, 0, 0.2099]], "relaxed_in": "r²SCAN+U+rVV10 (U = 3 eV on Cu)", "starting_structure": "a calculated one from the Alexandria database"}, "ground_state": {"method": "r²SCAN+U+rVV10", "program": "our DFT code", "energy_above_hull_meV_per_atom": 18, "magnetic_order": "antiferromagnetic"}, "notes_on_the_results": {"notes": ["The basins leave out 3% of the cell, where the density is under 0.001 electrons per bohr³."]}, "run_times": {"this_property": ["Our DFT code, r²SCAN+U+rVV10 single point with Bader charges (14 atoms, 108 k-points, spin-polarised): 19 s on 16 vCPUs (Intel Xeon)."]}}